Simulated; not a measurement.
{"formula": "Ag4SiS4", "space_group": "C2", "property": "electronic permittivity and Born charges", "method": {"name": "HSE06 perturbation theory, with the ions held, on the structure from r²SCAN", "program": "dft", "known_error": "In our tests of HSE06 on 19 crystals without moments, the electronic permittivity was typically 2% from the measured one, and at worst 35% too low."}, "notes": ["The indices and the reflectance, at normal incidence, hold well below the gap and above the vibrations, and the polarisability is by Clausius and Mossotti's relation. A single permittivity is a mean over directions, and the single index and the reflectance follow from the mean electronic permittivity. The principal indices are listed lowest first, and the birefringence is their spread.", "Tensors have x along a and y in the plane of a and b, and a Born tensor is that of the atom at its site's listed position, with a row for each direction of the field. An element's sites are numbered in the structure's order.", "The remaining notes are on the crystal's structure and ground state.", "r²SCAN puts Cu's and Ag's filled d levels too high, so such a compound's gap is typically 0.6 to 1.1 eV too narrow, and can close."], "caution": "Some of these results are doubtful; see the notes after them.", "values": {"electronic_permittivity": 6.62, "refractive_index": 2.57, "principal_refractive_indices": [2.407, 2.63, 2.673], "birefringence": 0.265, "reflectance_below_the_gap": 0.194, "electronic_polarisability_Å3_per_formula_unit": 28.9, "electronic_permittivity_tensor": [[5.85, 0, -0.24], [0, 7.14, 0], [-0.24, 0, 6.86]], "born_charges_e": [{"site": "Ag1", "mean": 1.07, "tensor": [[0.81, 0, 0.08], [0, 1.65, 0], [-0.02, 0, 0.74]]}, {"site": "Ag2", "mean": 0.83, "tensor": [[0.86, 0, -0.31], [0, 0.39, 0], [-0.33, 0, 1.24]]}, {"site": "Ag3", "mean": 1.4, "tensor": [[1.3, -0.16, 0.05], [-0.13, 1.47, 0.15], [0.02, 0.2, 1.42]]}, {"site": "Si", "mean": 2.85, "tensor": [[2.44, 0, 0.06], [0, 3.11, 0], [-0.47, 0, 2.99]]}, {"site": "S1", "mean": -2.0, "tensor": [[-1.53, 0.02, 0.01], [-0.1, -2.25, -0.68], [0.02, -0.48, -2.22]]}, {"site": "S2", "mean": -1.77, "tensor": [[-1.83, 0.33, 0.03], [0.5, -1.8, -0.3], [0.37, -0.43, -1.69]]}]}, "structure": {"cell": {"a": 11.273, "b": 6.358, "c": 6.04, "beta": 121.05}, "sites": [["Ag", "2a", 0, 0, 0], ["Ag", "2b", 0, 0.4068, 0.5], ["Ag", "4c", 0.1456, 0.0233, 0.6143], ["Si", "2a", 0, 0.5085, 0], ["S", "4c", 0.1264, 0.6902, 0.3415], ["S", "4c", 0.1464, 0.3121, 0.9682]], "relaxed_in": "r²SCAN", "starting_structure": "a calculated one from the Alexandria database"}, "ground_state": {"method": "r²SCAN", "program": "dft", "energy_above_hull_meV_per_atom": 87, "magnetic_order": "none"}, "notes_on_the_results": {"notes": ["Where the gap without exact exchange is narrow or closed, as it is here, HSE06's electronic permittivity can be far off.", "The structure's stability wasn't tested in HSE06. In r²SCAN a vibration at Γ is imaginary, at 49i cm⁻¹."]}, "run_times": {"this_property": ["HSE06 single point (9 atoms, 48 k-points): 31 s on 16 vCPUs (Intel Xeon).", "HSE06 DFPT permittivity and Born charges with their ground state (9 atoms, 48 k-points, further k-points of its own for the field's response): 6.6 min on 16 vCPUs (Intel Xeon).", "Together these used 1.9 vCPU-hours."]}}